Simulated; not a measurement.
{"formula": "Bi2S3", "space_group": "Pnma", "property": "point defect", "of": {"defect": "interstitial Bi"}, "method": {"name": "HSE06 supercell at one k-point, with the atoms held where r²SCAN+rVV10 left them after a search in PBEsol, and corrected for its size", "program": "VASP 6.6.1, with our DFT code for the band gap and the permittivities, and pydefect 0.10.1 for the correction", "known_error": "This sort of defect wasn't checked systematically, but donors' levels deeper than 0.1 eV were 0.3 eV from measured ones on average, and anion vacancies' 0.5 eV."}, "notes": ["Charges from +3 to +1 were calculated, in a supercell of 60 atoms whose images lie 11.1 Å apart. There, at one mean-value k-point, away from Γ, VASP relaxed 14 defect structures with PBEsol, and then, with r²SCAN+rVV10, the best at each charge that the defect held. A relaxation stops, often at its first step in the second functional, once it is predicted to gain under 4 meV more in the first or 8 meV in the second, and that gain is counted. One that runs out of steps may have up to 50 meV left. The size correction (after Kumagai and Oba) uses a static permittivity of 19 to 95 by axis.", "Only its likeliest places were calculated, so a lower one may have been missed. Only the nearest neighbours are listed, so longer bonds may be left out.", "The remaining notes are on the crystal's structure and ground state.", "Without spin–orbit coupling, the gap in r²SCAN+rVV10 of a compound of Pb, Bi or Po can be far wider than the real one, as it is in PbTe and Bi₂Te₃.", "With spin–orbit coupling a gap in r²SCAN+rVV10 is usually too narrow, so it needn't be nearer the real one than the gap without."], "caution": "Some of these results are doubtful; see the notes after them.", "structure": {"cell": {"a": 11.361, "b": 3.987, "c": 11.076}, "sites": [["Bi", "4c", 0.0133, 0.25, 0.1743], ["Bi", "4c", 0.3393, 0.25, 0.9672], ["S", "4c", 0.0491, 0.25, 0.6286], ["S", "4c", 0.2141, 0.25, 0.3067], ["S", "4c", 0.3784, 0.25, 0.5572]], "relaxed_in": "r²SCAN+rVV10", "starting_structure": "a measured one from the Crystallography Open Database"}, "values": {"host_band_gap_eV": 1.99, "stable_charges": null, "transition_levels": [{"charges": "+3/+1", "above_valence_band_eV": 1.34, "below_conduction_band_eV": 0.65}, {"charges": "+1/0", "above_valence_band_eV": null, "below_conduction_band_eV": null}]}, "ground_state": {"method": "r²SCAN+rVV10", "program": "our DFT code", "energy_above_hull_meV_per_atom": 0, "magnetic_order": "none"}, "notes_on_the_results": {"notes": ["VASP then ran HSE06 on three of the defect's structures and on the perfect cell, with the atoms held. Those are the states that were stable in r²SCAN or might become so, and the hybrid hasn't tested any other charge. The valence-band top is the perfect cell's highest level, moved by r²SCAN's step from its k-point to the true top, and the gap of 2.0 eV is HSE06's by our DFT code. These values leave out spin–orbit coupling, which narrows the ground state's gap by 0.47 eV.", "The study in r²SCAN has these doubts. A separate search, for the crystal's doping limits, found this defect lower, with a formation energy at the valence-band top of −2.78 eV at a charge of +6, −2.56 eV at +5 and −2.55 eV at +4. So which charges are stable isn't settled, nor is any level or energy that this undercuts. No charge more negative than +1 was calculated. The defect may rearrange again to take more carriers, so which of those are stable isn't known. The hybrid ran only on its structures, so a level beside a charge of +6, +5, +4 and 0 isn't settled here either.", "As the Fermi level rises through the gap, the defect's charge seems to go from +3 to +1, then 0. (+3/+1) lies 1.34 eV above the valence-band top and 0.65 eV below the conduction-band bottom. It takes more than one electron at once (negative U), and there the charge +2 lies 0.33 eV higher. (+1/0) is shallow: no supercell had that charge, and a hydrogen-like model with a calculated band mass of 0.61 free-electron masses binds it by under 0.01 eV. No negative state was found to be stable in the gap.", "Counting from the valence-band top, the study from r²SCAN+rVV10's energies, in the same gap, has (+3/+1) at 1.34 eV; (+1/0) shallow, under 0.01 eV from the conduction-band bottom by a hydrogen-like model. Not all of that study's levels are settled.", "At a charge of +3, it has 5 S at 2.61 to 2.93 Å, and one Bi atom has moved 1.3 Å away from it. At a charge of +1, it has 4 S at 2.63 to 3.03 Å and 1 Bi at 2.97 Å, and one Bi atom has moved 1.3 Å away from it.", "No run was made at a charge of 0, so a deeper state there isn't ruled out. No run was made at a negative charge, since the search stops where PBEsol shows no level of the defect's own for more electrons, so such a state isn't ruled out.", "The remaining notes are on the crystal's structure and ground state.", "Only estimates put some other structures of this formula higher, so one may still be lower. They rest partly on a stored DFT result in ABINIT's r²SCAN, shifted by a fit to the scale of our DFT code's r²SCAN+rVV10, and partly on a structure that a learned potential relaxed, and DFT didn't."]}, "run_times": {"this_property": ["Our DFT code, r²SCAN single point, 2 runs (20 atoms): 8 s (20 k-points) and 15 s (90 k-points) on 4 vCPUs (AMD EPYC).", "Our DFT code, r²SCAN single point with band energies, 3 runs (20 atoms, 20 k-points): from 5 s (bands at 22 k-points) to 7 s (bands at 44 k-points) on 16 vCPUs (AMD EPYC), summing to 19 s.", "Our DFT code, r²SCAN single point with band energies, 3 runs (20 atoms): from 9 s (20 k-points, bands at 10 k-points) to 18 s (48 k-points, bands at 4 k-points) on 4 vCPUs (AMD EPYC), summing to 36 s.", "Our DFT code, HSE06 single point with band energies (20 atoms, 24 k-points, bands at 5 k-points): 73 s on 32 vCPUs (AMD EPYC).", "Our DFT code, r²SCAN DFPT Γ-point phonons, permittivity and Born charges with their ground state (20 atoms, 32 k-points, 108-point k-mesh for the density and further k-points of its own for the field's response): 1.8 min on 16 vCPUs (AMD EPYC).", "pydefect, finite-size charge corrections, 20 runs: 2 to 4 s each on 4 vCPUs, summing to 49 s.", "Its runs, timed or not, include those on the perfect crystal, and the semilocal search for the defect's structures."]}}